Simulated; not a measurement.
{"formula": "VTe2", "space_group": "C2/m", "property": "barrier to an atom's migration", "of": {"atom": "Te", "mechanism": "interstitial", "path": "the easiest"}, "method": {"name": "a search for hops in the learned potential PET-OMat, which gave no path to be calculated in r²SCAN+rVV10", "program": "UPET 0.3.1 and ASE 3.30", "known_error": "For self-interstitials in our tests, plain r²SCAN was within 0.06 eV of the measured barrier in four pure metals, and 0.8 eV above it in platinum."}, "notes": ["Within one search, any second potential only recalculates the energies, with no atom moved, and its figures aren't given here.", "The values leave out spin–orbit coupling.", "The remaining notes are on the crystal's structure and ground state.", "r²SCAN+rVV10 can give a metal moments that are too large, or that the real one lacks, and can choose the wrong order.", "r²SCAN's large moments on V made several metals' volumes over 5% too large in our tests."], "caution": "Some of these results are doubtful; see the notes after them.", "values": {"barrier_eV": null}, "structure": {"cell": {"a": 6.256, "b": 3.823, "c": 6.493, "beta": 90.73}, "sites": [["V", "2a", 0, 0, 0], ["Te", "4i", 0.3335, 0, 0.7443]], "relaxed_in": "r²SCAN+rVV10", "starting_structure": "a calculated one from the Materials Project"}, "ground_state": {"method": "r²SCAN+rVV10", "program": "dft", "energy_above_hull_meV_per_atom": 99, "magnetic_order": "ferromagnetic", "kind_of_order_is_decided_in_this_method": false}, "notes_on_the_results": {"notes": ["No barrier is given, since the perfect crystal is unstable in the learned potential PET-OMat: relaxed from small random shifts, its atoms end up to 0.3 Å from their sites, and its energy falls by 14 meV per atom, which is too far for the search to follow hops between those sites. That rests on structures that the potential relaxed and DFT didn't.", "The remaining notes are on the crystal's structure and ground state.", "The crystal's relaxation began in space group P-3m1 with 3 atoms in the primitive cell, and didn't keep that symmetry.", "The crystal lies 99 meV per atom above another structure of this formula, one built by analogy with a form of MnTe₂, in space group Pa-3.", "The magnetic order is undecided, since the lowest states are too close to rank with confidence."]}, "run_times": {"this_property": ["The learned potential PET-OMat, relaxations and nudged elastic bands for an interstitial's hops, unfinished (49 atoms): 13 s on 16 vCPUs (Intel Xeon)."]}}